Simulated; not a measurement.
{"formula": "FeHfBr6", "space_group": "C2/c", "property": "magnetic ground state among collinear orders", "method": {"name": "r²SCAN+U+rVV10 (U = 2.5 eV on Fe)", "program": "dft", "known_error": "On oxides and halides with a U in our tests, it told rightly whether a magnet has a net moment or is an antiferromagnet in 158 of 184, missed measured ordered moments by 0.3 μB on average, and gave an order to 10 of 11 that really have none. Its competing phases and elements may have used any of our builds. Put on one zero, their energies agreed within 0.13 meV per atom in nine of ten, but about one magnetic run in fifty ended in another state."}, "notes": ["The moments are spins alone, and a site's is that within a sphere whose radius is about 0.4 of its atom's shortest bond.", "A label such as Br1 counts that element's sites, in the structure's order.", "The values with spin–orbit coupling rest on a further run, with no atom moved and the spins started along c. All the others leave it out.", "The crystal's structure is within 0.1 Å of space group P-31c.", "In our tests on five chlorides and bromides, the gap in r²SCAN with a U was up to 1.5 eV too narrow.", "With a U, an order of the d orbitals can distort a crystal far more than it really does."], "caution": "Some of these results are doubtful; see the notes after them.", "structure": {"cell": {"a": 6.587, "b": 11.385, "c": 12.438, "beta": 90.21}, "sites": [["Fe", "4e", 0, 0.0002, 0.25], ["Hf", "4e", 0, 0.336, 0.25], ["Br", "8f", 0.1506, 0.1685, 0.3708], ["Br", "8f", 0.1707, 0.4917, 0.3731], ["Br", "8f", 0.1751, 0.16, 0.8707]], "relaxed_in": "r²SCAN+U+rVV10 (U = 2.5 eV on Fe)", "starting_structure": "a calculated one, made by putting other elements into a structure from the Materials Project or the Crystallography Open Database and relaxing it with the learned potential PET-OMat"}, "values": {"magnetic_order": "antiferromagnetic", "kind_of_order_is_decided_in_this_method": true, "net_moment_μB_per_formula_unit": 0.0, "site_moments_μB": {"Fe": [3.64, -3.64], "Br1": [0.03, -0.03], "Br3": [0.03, -0.03]}, "with_spin_orbit": {"sizes_of_spin_moments_μB": {"Fe": 3.63}}, "without_it_on_the_same_k_points": {"sizes_of_spin_moments_μB": {"Fe": 3.64}}, "list_of_orders": [{"order": "spins opposed in none of the Fe–Fe pairs at 6.22 Å and 2/3 at 6.58 Å", "energy_meV_per_magnetic_atom": -0.8}, {"order": "the ground state's order (spins opposed in all of the Fe–Fe pairs at 6.22 Å and none at 6.58 Å)", "energy_meV_per_magnetic_atom": -0.8}, {"order": "spins opposed in half of the Fe–Fe pairs at 6.22 Å and 2/3 at 6.58 Å", "energy_meV_per_magnetic_atom": -0.7}, {"order": "spins opposed in all of the Fe–Fe pairs at 6.22 Å and 2/3 at 6.58 Å", "energy_meV_per_magnetic_atom": -0.7}, {"order": "parallel spins", "energy_meV_per_magnetic_atom": 0}]}, "ground_state": {"method": "r²SCAN+U+rVV10", "program": "dft", "energy_above_hull_meV_per_atom": 0}, "notes_on_the_results": {"notes": ["By their coarse meshes of k-points, the list's energies can be several meV off.", "The lowest orders that were compared lie within 1 meV per magnetic atom of each other, so in this method the crystal would order only below about 10 K, if at all, unless other pairs of spins couple more strongly.", "The crystal's relaxation began in space group P-31c with 16 atoms in the primitive cell, and didn't keep that symmetry.", "Spins are opposed in all of the Fe–Fe pairs at 6.22 Å and in none at 6.58 Å. The spins form alternating (001) layers, 6.2 Å apart. With its spins parallel, the net moment is 4.00 μB per formula unit, which counts the spin outside the spheres too.", "This is the lowest state found from 15 collinear starts. The list's distances and energies, per Fe, are from rougher runs with fewer k-points, on the structure relaxed from parallel spins. With the full k-points, and relaxed only where that promised a gain, this state lies 0.8 meV per Fe below parallel spins. Relaxing this order promised next to no gain, so its structure is the one to which the parallel start relaxed. The order that is lowest in the list has no final run to set against this one, so the pattern of the opposed spins is in doubt. The list leaves out further states, from −0.4 up.", "The electrons with a U may settle in several states, and this is the lowest that a search found in this cell. The orbitals with a U have less symmetry than the starting structure, and the atoms were free to follow. A run that starts from free atoms' orbitals, with high parallel spins, ends instead in another insulating state. That lies 3 meV per atom above the lowest state that a search of the orbitals finds, with both on a starting guess that a learned potential had relaxed and DFT hadn't."]}}